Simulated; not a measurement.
{"formula": "KBa4Bi3O", "space_group": "I4/mcm", "property": "large polarons", "method": {"name": "r²SCAN+rVV10, by Fröhlich's model and Feynman's solution of it, from the band masses, the Born charges and the vibrations at Γ, with the response to a field in r²SCAN", "program": "dft", "known_error": "In our tests on six simple semiconductors and halides, the electrons' coupling lay within 20% of the value that follows from measurements in five (listed by Devreese, arXiv:cond-mat/0004497) and was half of it in CuCl (whose measured phonon we took from memory), and holes, edges of d or f bands and compounds of Pb, Bi or Po weren't tested."}, "notes": ["Spin–orbit coupling is left out. Where an edge is made of the levels of Bi, other than s levels, it can change that carrier's mass severalfold, and the other values change with the mass.", "Masses are in electron masses, at the polar phonons' energy from each band edge, and α is the Fröhlich coupling. The model leaves out short-range forces, which can trap a carrier whatever its α.", "Here k is in the reciprocal vectors of the cell that is given.", "The remaining notes are on the crystal's structure and ground state.", "Without spin–orbit coupling, the gap in r²SCAN+rVV10 of a compound of Pb, Bi or Po can be far wider than the real one, as it is in PbTe and Bi₂Te₃.", "With spin–orbit coupling a gap in r²SCAN+rVV10 is usually too narrow, so it needn't be nearer the real one than the gap without."], "caution": "Some of these results are doubtful; see the notes after them.", "values": {"electron_frohlich_coupling": null, "electron_polaron_binding_meV": null, "electron_polaron_mass_m_e": null, "hole_frohlich_coupling": 3.11, "hole_polaron_binding_meV": 56, "hole_polaron_mass_m_e": 5.4, "mean_longitudinal_polar_phonon_meV": 17}, "structure": {"cell": {"a": 8.984, "c": 16.712}, "sites": [["K", "4c", 0, 0, 0], ["Ba", "16l", 0.1563, 0.6563, 0.1555], ["Bi", "4a", 0, 0, 0.25], ["Bi", "8h", 0.3794, 0.8794, 0], ["O", "4b", 0, 0.5, 0.25]], "relaxed_in": "r²SCAN+rVV10", "starting_structure": "a measured one from the Crystallography Open Database"}, "ground_state": {"method": "r²SCAN+rVV10", "program": "dft", "energy_above_hull_meV_per_atom": 0, "magnetic_order": "none"}, "notes_on_the_results": {"notes": ["ε∞ is 7.79 and ε₀ is 15.3, and 1/ε∞ − 1/ε₀, as a mean over directions, is 0.0627. The longitudinal polar modes that screen most lie between 9 and 39 meV. One mean stands for them only roughly.", "Electrons, at a point near k = (0.27, 0.27, 0): the conductivity mass is 0.49, and α uses ⟨√m⟩² = 1.0. Summed over the polar modes, α is 1.90, and with a mean phonon of 17 meV the length √(ħ/2mω) is 14.6 Å. The polaron is bound by 33.4 meV, and its mass is 0.89. With the band's anisotropy, the coupling adds to the polaron's mass, to first order, as α = 3.02 would in a round band. By direction and band, the masses run from about 0.23 to 12 or more, so one mass stands for them only roughly. The conductivity mass and the polaron's mass are unsure, since they depend on how the band is interpolated and averaged between the calculated directions. The band is no ellipsoid, and by a rough estimate its warping could change the polaron's mass by a tenth to a fifth. None of these numbers for the electrons counts as a value, since in r²SCAN+rVV10 another valley, or a flat stretch of the band, lies within 0.05 eV of their edge, and the model leaves that out.", "Holes, at Γ: the conductivity mass is 2.8, and α uses ⟨√m⟩² = 2.8. Summed over the polar modes, α is 3.11, and with a mean phonon of 17 meV the length √(ħ/2mω) is 9.0 Å. The polaron is bound by 55.7 meV, and its mass is 5.4.", "Each band within 0.12 eV of an edge is calculated out to 0.4 Å⁻¹ from it, and interpolated smoothly between the calculated directions. The conductivity mass is from the carriers' mean squared speed in those bands, by Boltzmann's weights. Their kT is set to two fifths of the phonons' energy, so that a parabolic band's current would be carried at that energy.", "For the coupling and the range of masses, a band is taken as a parabola in each direction, which understates α and the polaron's mass where it flattens further out. Where it doesn't reach the phonons' energy, the parabola is fitted where it comes nearest to that, and is rough. In the coupling, a split-off band counts by its Boltzmann factor at 300 K, or is left out if it's over 0.04 eV away and flat in some direction. A polaron's mass is the conductivity mass times the factor that Feynman's whole solution gives for the ellipsoid that best fits its band.", "With so narrow a calculated gap, ε∞ and a light band's mass can be far off, and the polarons' values with them."]}, "run_times": {"this_property": ["r²SCAN+rVV10 finite-difference Γ-point phonons with their ground state (18 atoms, 32 k-points): 1.9 min on 16 vCPUs (AMD EPYC).", "r²SCAN DFPT permittivity and Born charges with their ground state (18 atoms, 32 k-points, further k-points of its own for the field's response): 79 s on 16 vCPUs (AMD EPYC).", "r²SCAN+rVV10 single point with band energies, 2 runs (18 atoms, 16 k-points): 21 s (bands at 49 k-points) and 37 s (bands at 92 k-points) on 16 vCPUs (AMD EPYC).", "r²SCAN+rVV10 single point with band energies (18 atoms, 16 k-points, bands at 1 k-point): 12 s on 4 vCPUs (AMD EPYC).", "Together these used 68 vCPU-minutes."]}}